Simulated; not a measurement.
{"formula": "MgCd3S4", "space_group": "P-43m", "property": "surface energy and band edges", "of": {"face": "(1 1 0)", "terminations": ["Cd2S2, with MgCdS2 at 2.05 Å beneath it as cut", "MgCdS2, with Cd2S2 at 2.05 Å beneath it as cut"]}, "method": {"name": "r²SCAN+rVV10 on a slab, with HSE06 for the band edges that are marked so", "program": "dft", "known_error": "In our tests on ten faces, ionisation energies were on average 0.4 eV off in HSE06 and 0.8 in r²SCAN, and up to 1.1 and 1.7 too low (MgO), and seven faces' affinities 0.3 and 0.4 eV off on average, and up to 0.9 and 1.2; the surface energy is untested."}, "notes": ["The band edges are the crystal's own, and leave out the face's states in the gap, which either side may hold.", "The cut breaks 6.3 Cd–S (2.53 Å) and 2.1 Mg–S (2.45 Å) bonds per nm², for the two new faces together.", "The slab's two sides differ, so its energy and stress are their means, and any pair of numbers is in the order of the terminations.", "The slab is bare and stoichiometric. A learned potential (PET-OMat) chose its cut and starting positions, from which r²SCAN+rVV10 relaxed it, with its middle held. A reconstruction may have been missed.", "The remaining notes are on the crystal's structure and ground state.", "The gap in r²SCAN+rVV10 is typically 20 to 30% too narrow, by our tests."], "values": {"mean_surface_energy_J_per_m2": 0.63, "ionisation_energy_eV": [6.59, 6.41], "electron_affinity_eV": [4.5, 4.32], "ionisation_energy_hse06_eV": [6.95, 6.78], "electron_affinity_hse06_eV": [4.25, 4.09], "filled_surface_states_above_valence_top_eV": 0.15, "mean_tensile_surface_stress_averaged_over_directions_N_per_m": 0.1, "outer_atoms_move_out_from_slab_middle_A": [{"S": 0.14, "Cd": -0.45}, {"Mg": -0.39, "Cd": -0.42, "S": 0.16}]}, "structure": {"cell": {"a": 5.798}, "sites": [["Mg", "1a", 0, 0, 0], ["Cd", "3c", 0, 0.5, 0.5], ["S", "4e", 0.2435, 0.2435, 0.2435]], "relaxed_in": "r²SCAN+rVV10", "starting_structure": "a calculated one from the Alexandria database", "slab": {"atoms": 40, "thickness_A": 20.5, "surface_cell": {"a": 5.8, "b": 8.2, "gamma": 90.0}}}, "ground_state": {"method": "r²SCAN+rVV10", "program": "dft", "energy_above_hull_meV_per_atom": 17, "magnetic_order": "none"}, "run_times": {"this_property": ["The learned potential PET-OMat, first guess at the structure, which DFT may not use (8 atoms): 14 s on 4 vCPUs (AMD EPYC).", "The learned potential PET-OMat, screening and relaxations of candidate slabs, 3 runs (at most 128 atoms): from 37 s (1 face) to 2.3 min (9 faces) on 16 vCPUs, summing to 4.2 min.", "r²SCAN+rVV10 single point, 8 runs (cell with vacuum): from 15 s (32 atoms, 16 k-points) to 47 s (48 atoms, 8 k-points) on 16 vCPUs (AMD EPYC), summing to 3.8 min.", "r²SCAN+rVV10 single point, 6 runs: from 10 s (8 atoms, 72 k-points) to 33 s (24 atoms, 16 k-points, cell with vacuum) on 4 vCPUs (AMD EPYC), summing to 1.9 min.", "r²SCAN+rVV10 relaxation in a fixed cell, 6 runs (cell with vacuum): from 13 s (32 atoms, 9 k-points, 2 steps) to 57 s (48 atoms, 6 k-points, 5 steps) on 16 vCPUs (AMD EPYC), summing to 3.0 min.", "r²SCAN+rVV10 single point with band energies, 3 runs (cell with vacuum): from 27 s (32 atoms, 16 k-points, bands at 20 k-points) to 1.9 min (48 atoms, 8 k-points, bands at 22 k-points) on 16 vCPUs (AMD EPYC), summing to 3.6 min.", "r²SCAN+rVV10 single point with band energies, 2 runs (8 atoms, bands at 1 k-point): 6 s (54 k-points) and 6 s (32 k-points) on 4 vCPUs (AMD EPYC).", "HSE06 single point (8 atoms, 54 k-points): 10 s on 16 vCPUs (AMD EPYC).", "HSE06 single point, 3 runs (cell with vacuum): from 3.9 min (24 atoms, 9 k-points) to 6.2 min (24 atoms, 6 k-points) on 16 vCPUs (AMD EPYC), summing to 15 min.", "Together these used 8.0 vCPU-hours.", "These runs were for 3 cuts of its faces together."]}}